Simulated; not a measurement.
{"formula": "YbFe2Si2", "space_group": "I4/mmm", "property": "optical response and colour of a metal", "method": {"name": "r²SCAN", "program": "dft", "known_error": "In our tests on 21 metals, its reflectance near 633 nm missed the measured one by 4 percentage points in the median, but by 19 to 28 in copper, TiN and AuAl₂, and in an earlier test by 38 in VN."}, "notes": ["The spectrum is that of independent particles, without local fields or spin–orbit coupling. The free electrons' damping isn't calculated, but taken as 0.1 eV. The transitions between bands are smeared by 0.1 eV, and their lifetimes, which would smooth peaks and dips, are left out.", "A reflectance is a flat surface's at normal incidence, and the colour is that of its mirror reflection in daylight. They and ε are means over polarisations. The film is free-standing and has that mean ε, and the sunlight is AM1.5G. The sphere is far smaller than the wavelength, and a value for a range is a mean over photon energy. The dip is the lowest clear local minimum from 390 to 750 nm, and its place is only rough.", "These are the figures of the magnetic order that is given, and can change much with that order. The plasma energy and colour can be far off if the moments are false. Correlation, which makes the electrons of a narrow f band heavier, is left out, so the real plasma energies are probably lower. r²SCAN misplaces the f levels of Yb, so the transitions from or to them are unreliable.", "The lowest plasmon is taken as the first energy at which ε₁ rises through zero with an ε₂ under 2, or under 5 if that zero is sharp. The strongest peak of energy loss can lie far higher. Over 8 eV ε₁ often grazes zero, so the plasmon can be many eV wide, and another zero could have counted. Its energy hasn't been tested against measurement.", "The remaining notes are on the crystal's structure and ground state.", "r²SCAN binds trivalent Yb too weakly, by about 0.6 eV for each Yb atom beyond its usual error, and divalent YbCl₂ by 0.4, in our tests against measurement. It also puts Yb's filled 4f levels too high, which narrows the gap of a compound of divalent Yb or closes it.", "r²SCAN can give a metal moments that are too large, or that the real one lacks, and can choose the wrong order."], "caution": "The crystal's structure or ground state is in some doubt; see the notes after the results.", "values": {"unscreened_plasma_energy_of_free_electrons_eV": 3.35, "least_unscreened_plasma_energy_over_polarisations_eV": 3.11, "polarisation_of_plasmon_and_onset": "none, as they are those of the mean ε", "lowest_plasmon_eV": 17.44, "interband_onset_eV": null, "reflectance_percent": {"450 nm": 38, "550 nm": 46, "633 nm": 51, "650 nm": 52}, "permittivity_at_633_nm": {"ε1": -1.6, "ε2": 14}, "dip_in_reflectance": {"wavelength_nm": 440, "reflectance_percent": 37}, "interband_ε2": {"0.5 eV": 58, "0.75 eV": 43, "1 eV": 31, "1.25 eV": 23, "1.5 eV": 20, "2 eV": 14, "3 eV": 10, "5 eV": 7.5}, "plasmonic_quality_−ε1/ε2_at_633_nm": 0.11, "colour_CIELAB": {"L*": 74, "a*": 2, "b*": 9, "C*": 9}, "sunlight_absorbed_by_an_opaque_piece_percent": 46, "daylight_through_a_10_nm_film_percent": 35, "width_of_hyperbolic_range_eV": 0.0, "absorption_of_a_small_sphere_in_water_um2_per_um3": {"400 to 700 nm": 19, "700 to 1350 nm": 6.4}, "mean_interband_ε2_from_800_to_2500_nm": 33}, "structure": {"cell": {"a": 3.824, "c": 10.453}, "sites": [["Yb", "2a", 0, 0, 0], ["Fe", "4d", 0, 0.5, 0.25], ["Si", "4e", 0, 0, 0.3861]], "relaxed_in": "r²SCAN", "starting_structure": "a calculated one from the Materials Project"}, "ground_state": {"method": "r²SCAN", "program": "dft", "energy_above_hull_meV_per_atom": 0, "magnetic_order": "ferromagnetic"}, "notes_on_the_results": {"notes": ["The free electrons' plasma energy is 3.35 eV (3.5 across c and 3.1 along c). The mean ε₁ first rises through zero at 2.38 eV, but with an ε₂ of 11 that is too damped to count as a plasmon. The lowest zero that is sharp, or has little loss, is the plasmon at 17.44 eV.", "The mean ε₂ of the transitions between bands is already over 1 at 0.3 eV, the lowest energy that is looked at, so no onset is given. A clear window, in which it stays under 1 just above the plasmon, is looked for only where the plasmon lies under 5 eV.", "The absorption of a small sphere of it in water has no strong, clear peak between 0.5 and 5 eV, but rises to 54 μm² per μm³ by 5 eV. The sphere's plasmon needs ε₁ near −3.5 and a small ε₂.", "From 6.69 eV to 7.81 eV, ε₁ is negative for one polarisation and positive for another, and that is the widest of several such stretches. But to count as hyperbolic it has to be larger in size than ε₂ in both, and no such range is 0.05 eV wide. Within that stretch it comes nearest at 7.36 eV, where ε is 0.76 + 6.3i across c and −4.8 + 7.7i along c.", "The remaining notes are on the crystal's structure and ground state.", "Spin–orbit coupling takes the ground state's density of states at the Fermi level from 0.87 to 1.45 per eV per atom. So large a change may come from a sharp peak, and is then unreliable."]}, "run_times": {"this_property": ["r²SCAN single point with independent-particle optics (5 atoms, 1,125 k-points, 39 empty bands, spin-polarised): 9.4 min on 4 vCPUs (AMD EPYC)."]}}